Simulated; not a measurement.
{"formula": "Y6Ni2Ga", "space_group": "Immm", "property": "plasma frequency and Fermi velocity", "method": {"name": "r²SCAN", "program": "The DFT code and BoltzTraP2 26.3.1", "known_error": "In our tests on 28 metals, its plasma frequencies missed the measured ones by 13% in the median and were mostly too high, most of all in the magnets Fe and FeSn, at 1.7 and 2.6 times the measured."}, "notes": ["BoltzTraP2 interpolated the bands from 1530 irreducible k-points. The sums over the Fermi surface are at 300 K, without spin–orbit coupling. The plasma frequency is Drude's, unscreened. All electrons are taken to have one mean free path λ, which isn't calculated. Correlations that make electrons heavier are left out."], "values": {"plasma_frequency_eV": 1.64, "rms_fermi_velocity_1e5_m_per_s": 1.63, "resistivity_times_mean_free_path_1e-16_ohm_m2": 33.5, "lowest_plasma_frequency_eV": 1.52, "highest_plasma_frequency_eV": 1.83, "resistivity_times_mean_free_path_along_best_axis_1e-16_ohm_m2": 28.6, "resistivity_times_mean_free_path_along_worst_axis_1e-16_ohm_m2": 39.3}, "structure": {"cell": {"a": 9.356, "b": 9.656, "c": 9.891}, "sites": [["Y", "8l", 0, 0.3046, 0.2353], ["Y", "8m", 0.1922, 0, 0.1728], ["Y", "8n", 0.2824, 0.3207, 0], ["Ni", "4g", 0, 0.151, 0], ["Ni", "4i", 0, 0, 0.3818], ["Ga", "2b", 0, 0.5, 0.5], ["Ga", "2d", 0.5, 0, 0.5]], "relaxed_in": "r²SCAN", "starting_structure": "a calculated one from the Open Quantum Materials Database"}, "ground_state": {"method": "r²SCAN", "program": "dft", "energy_above_hull_meV_per_atom": 8, "magnetic_order": "none"}, "notes_on_the_results": {"notes": ["The plasma frequency is 1.83 eV along a, 1.57 along c and 1.52 along b, with a root mean square of 1.64. On their own k-mesh, these sums have 0.96 states per eV and atom at the Fermi level.", "The resistivity times λ is 28.6 × 10⁻¹⁶ Ω m² along a, 34.5 along c and 39.3 along b, with a harmonic mean of 33.5."]}, "run_times": {"this_property": ["r²SCAN single point with band energies, 10 runs (18 atoms, 96 k-points): from 17 s (bands at 38 k-points) to 80 s (bands at 765 k-points) on 16 vCPUs (AMD EPYC), summing to 8.7 min.", "BoltzTraP2, band interpolation and Boltzmann transport, 5 runs (18 atoms, 11 bands): from 2 s (89 irreducible k-points) to 14 s (1,530 irreducible k-points) on 4 vCPUs (AMD EPYC), summing to 25 s.", "Together these used 2.3 vCPU-hours."]}}